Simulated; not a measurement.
{"formula": "NaYSe2", "space_group": "R-3m", "property": "refractive index and optical absorption", "method": {"name": "r²SCAN+rVV10 by independent particles, moved to HSE06's gap, without excitons, local fields, phonons or spin–orbit coupling", "program": "dft", "known_error": "In our tests on 54 crystals with direct gaps over 1.2 eV, it missed the refractive index measured below the gap by 3% on average, while Abbe numbers were about a quarter too high, and absorption near the edge was often only half the measured."}, "notes": ["The onsets share the error of HSE06's gap. In our tests on 150 semiconductors to which it gave 1 to 4 eV, HSE06 missed the measured gap by 0.3 eV on average, and was up to about 1 eV too narrow in ionic ones.", "Coordinates of k are in the reciprocal axes of the conventional cell.", "The remaining notes are on the crystal's structure and ground state.", "The gap in r²SCAN+rVV10 is typically 20 to 30% too narrow, by our tests."], "caution": "Some of these results are doubtful; see the notes after them.", "values": {"refractive_index_at_long_wavelengths": 2.34, "electronic_permittivity": 5.47, "refractive_index_at_589_nm": 2.48, "refractive_index_at_589_nm_by_polarisation": {"across c": 2.53, "along c": 2.38}, "birefringence_at_long_wavelengths": 0.117, "birefringence_at_589_nm": 0.156, "abbe_number": 12, "onset_of_direct_absorption_at_1_per_μm_eV": 3.74, "onset_above_band_gap_eV": 1.05, "onset_of_direct_absorption_at_10_per_μm_eV": 3.78, "direct_absorption_at_589_nm_per_μm": 0, "efficiency_of_an_ideal_solar_cell_0.5_μm_thick_by_direct_absorption_percent": 0.3}, "structure": {"cell": {"a": 4.114, "c": 20.597}, "sites": [["Na", "3a", 0, 0, 0], ["Y", "3b", 0, 0, 0.5], ["Se", "6c", 0, 0, 0.2444]], "relaxed_in": "r²SCAN+rVV10", "starting_structure": "a calculated one from the Materials Project"}, "ground_state": {"method": "r²SCAN+rVV10", "program": "dft", "energy_above_hull_meV_per_atom": 0, "magnetic_order": "none"}, "notes_on_the_results": {"notes": ["Every transition is moved up by 0.55 eV, which makes the least direct gap 3.74 eV, as in HSE06. The band gap in HSE06 is 2.68 eV, and without phonons nothing is absorbed between the two.", "The transition across r²SCAN+rVV10's least direct gap, at the zone-boundary point k = (0, 0.5, 1), is allowed: its Kane energy 2|p|²/m is 2.48 eV, as a mean over polarisations (3.7 across c and 0.00 along c). Another strong transition lies only 0.05 eV higher, and isn't counted.", "The polarisations' onsets lie close together: their spread, from where one reaches 1 per μm to where all do, is 0.01 eV.", "Up to 11 eV, the mean ε₂, smoothed, has peaks of 12 at 4.1 eV and 9.6 at 6.5 eV.", "Sunlight (AM1.5G) offers 4.2 mA/cm² above the band gap of 2.68 eV, of which a film 500 nm thick on a mirror, with no reflection at its front, absorbs 0.1 by direct transitions. With only the radiative loss of a perfect absorber with that gap, a film's efficiency would be 0.3%. With so indirect a gap a real film also absorbs with a phonon's help, as silicon does, and could be far more efficient.", "Spin–orbit coupling, which is left out, narrows the least direct gap by 0.12 eV, and may move the onsets by as much."]}, "run_times": {"this_property": ["HSE06 single point with band energies (4 atoms, 108 k-points, bands at 3 k-points): 9 s on 16 vCPUs (AMD EPYC).", "r²SCAN+rVV10 single point with independent-particle optics, 2 runs (4 atoms, 196 k-points): 10 s (1 k-point for the optics, 14 empty bands) and 2.5 min (25 empty bands) on 4 vCPUs (AMD EPYC).", "Together these used 13 vCPU-minutes."]}}